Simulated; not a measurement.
{"formula": "FeNiRhIr", "space_group": "Pmm2", "property": "relaxed structure and formation energy", "method": {"name": "r²SCAN", "program": "dft", "known_error": "On magnetic metals in our tests, it missed measured formation enthalpies by 0.08 eV per atom and volumes by 2% on average. Its competing phases and elements may have used any of our builds. Put on one zero, their energies agreed within 0.13 meV per atom in nine of ten, but about one magnetic run in fifty ended in another state."}, "notes": ["A learned potential took the relaxation's first steps, and DFT finished it. No distortion of lower symmetry was looked for, except any that an order of spins or orbitals brings, so the crystal may be unstable against one.", "The values with spin–orbit coupling rest on a further run, with no atom moved and the spins started along c. All the others leave it out.", "The hull is built from a list of measured and predicted phases of these elements, in the same method. Most of those were relaxed by a learned potential and then loosely by DFT, which in a few left the potential's cell as it was.", "In our tests the cohesive energies of 22 transition metals missed by 0.4 eV per atom on average, and a compound carries its elements' errors in proportion.", "The states at the Fermi level are averaged over about 0.1 eV.", "Our list of phases has no other structure of this formula, so none was compared.", "r²SCAN puts the magnetic metals Cr, Fe and Co too low in energy beside many of their compounds, so one that has been made can seem unstable, most of all where that element is among its competing phases. In our tests, the formation energies of CoSb, Co₂P, Zr₂Co, HfCo₂, FeGe, FeSi and Cr₃Si lay about 0.1 to 0.2 eV per atom above measured ones, but those of Pt's alloys with Cr or Fe (CrPt₃, FePt, FePt₃ and Fe₃Pt) lay about as far below.", "r²SCAN can give a metal moments that are too large, or that the real one lacks, and can choose the wrong order."], "values": {"formation_energy_eV_per_atom": -0.078, "energy_above_hull_meV_per_atom": 54, "cohesive_energy_eV_per_atom": 5.55, "band_gap_eV": 0.0, "states_at_fermi_level_per_eV_per_atom": 0.67, "unenhanced_sommerfeld_coefficient_mJ_per_K2_per_mol_of_atoms": 1.59, "density_g_per_cm3": 13.32, "volume_Å3_per_atom": 12.77, "magnetic_order": "antiferromagnetic", "kind_of_order_is_decided_in_this_method": true, "net_moment_μB_per_formula_unit": 0.0, "formation_energy_with_spin_orbit_eV_per_atom": -0.08, "band_gap_with_spin_orbit_eV": 0.0, "states_at_fermi_level_with_spin_orbit_per_eV_per_atom": 0.7, "dimensions_of_bonding": 3, "is_polar": true, "nearest_neighbours_Å": {"Ni–Ir": 2.58, "Ni–Rh": 2.58, "Fe–Ir": 2.59}, "neighbours": {"Fe": "4 Ir at 2.59 Å, 4 Rh at 2.60 Å, 2 Ni at 2.69 and 2.72 Å and 2 Fe at 2.73 Å [cuboctahedron]", "Ni": "4 Ir at 2.58 Å, 4 Rh at 2.58 Å, 2 Fe at 2.69 and 2.72 Å and 2 Ni at 2.73 Å [cuboctahedron]", "Rh": "4 Ni at 2.58 Å, 4 Fe at 2.60 Å, 2 Ir at 2.68 and 2.73 Å and 2 Rh at 2.73 Å [cuboctahedron]", "Ir": "4 Ni at 2.58 Å, 4 Fe at 2.59 Å, 2 Rh at 2.68 and 2.73 Å and 2 Ir at 2.73 Å [cuboctahedron]"}, "lowest_mixture_of_other_formulas": [{"formula": "Fe2Ni5Rh", "space_group": "Pbam", "share_of_atoms": 0.4, "formation_energy_eV_per_atom": -0.136, "structure_is_from": "Alexandria"}, {"formula": "FeRh", "space_group": "Pm-3m", "share_of_atoms": 0.267, "formation_energy_eV_per_atom": -0.235, "structure_is_from": "the Materials Project"}, {"formula": "RhIr2", "space_group": "Immm", "share_of_atoms": 0.2, "formation_energy_eV_per_atom": -0.027, "structure_is_from": "Alexandria"}, {"formula": "FeIr7", "space_group": "Fm-3m", "share_of_atoms": 0.133, "formation_energy_eV_per_atom": -0.071, "structure_is_from": "Alexandria"}], "energy_above_that_mixture_meV_per_atom": 54}, "structure": {"cell": {"a": 2.728, "b": 3.462, "c": 5.408}, "sites": [["Fe", "1a", 0, 0, 0], ["Ni", "1a", 0, 0, 0.4968], ["Rh", "1d", 0.5, 0.5, 0.7455], ["Ir", "1d", 0.5, 0.5, 0.2504]], "relaxed_in": "r²SCAN", "before_relaxation": {"source": "a calculated one from the Alexandria database", "space_group": "Pmm2", "cell": {"a": 2.694, "b": 3.559, "c": 5.403}, "sites": [["Fe", "1a", 0, 0, 0], ["Ni", "1a", 0, 0, 0.4936], ["Rh", "1d", 0.5, 0.5, 0.7453], ["Ir", "1d", 0.5, 0.5, 0.2497]]}}, "notes_on_the_results": {"notes": ["The formation energy is relative to ferromagnetic bcc Fe, ferromagnetic fcc Ni, fcc Rh and fcc Ir."]}, "run_times": {"relaxation_and_ground_state": ["The learned potential PET-OMat, first guess at the structure, which DFT may not use (4 atoms): 11 s on 4 vCPUs (AMD EPYC).", "r²SCAN single point, 2 runs (4 atoms, spin-polarised): 73 s (180 k-points) and 2.8 min (600 k-points, light settings) on 4 vCPUs (AMD EPYC).", "r²SCAN relaxation, 4 runs (spin-polarised): from 13 s (4 atoms, 700 k-points, 6 steps) to 97 s (16 atoms, 192 k-points, 6 steps) on 16 vCPUs (AMD EPYC), summing to 2.9 min.", "r²SCAN single point, 12 runs (light settings): from 10 s (4 atoms, 600 k-points) to 38 s (8 atoms, 330 k-points, spin-polarised) on 4 vCPUs (AMD EPYC), summing to 4.6 min.", "r²SCAN single point, 2 runs (spin-polarised): 13 s (16 atoms, 160 k-points, light settings) and 19 s (8 atoms, 882 k-points) on 16 vCPUs (AMD EPYC).", "r²SCAN single point with band energies (8 atoms, 882 k-points, bands at 360 k-points, spin-polarised): 35 s on 16 vCPUs (AMD EPYC).", "r²SCAN single point with density of states (8 atoms, 250 k-points, 2,000-point k-mesh for the density of states, spin-polarised): 29 s on 16 vCPUs (AMD EPYC).", "r²SCAN+SOC single point with density of states (8 atoms, 250 k-points, 2,000-point k-mesh for the density of states): 48 s on 16 vCPUs (AMD EPYC).", "Together these used 2.0 vCPU-hours."]}}